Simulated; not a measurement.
{"formula": "ThPSe", "space_group": "P4/nmm", "property": "orbital make-up of the electronic states", "method": {"name": "r²SCAN, with Löwdin's projections of the states", "program": "our DFT code", "known_error": "In our tests on 61 crystals, our DFT code and VASP agreed within 0.05 eV on a centre and 1 point on a share nine times in ten, but another choice of orbitals often changes a share by 10 to 60% of itself, and typically moves a centre by 0.1 eV, or by 0.3 for an early metal's d and 0.7 for a metal's p."}, "notes": ["Our DFT code projects the states on free atoms' orbitals, made orthogonal by Löwdin's method, and our own script averages over energy, so counts and shares are approximate.", "A shell's centre is the mean energy of the middle 80% of its filled states, over all its element's atoms, and its marks are the means around their 10% and 90% points. Its count includes its share of the bonds, so a formally empty shell has one too.", "Energies are from the Fermi level, and states are counted down to −12 eV, or −17 for Th 6d, P 3p and Se 4p. A shell may have gaps between its marks, so its centre is a mean and needn't be a level. Weight in a distant band can pull a mark far out, and the centre too.", "Densities of states are of both spins, and are converged to about 5%, except beside narrow peaks and in dips. Those at the Fermi level are averaged over about 0.1 eV, so beside a steep edge they take in its tail.", "The rest of the states lies in shells that aren't named, such as most elements' outer s, or in no orbital, as between the atoms. Most metals' empty p shells aren't projected on, so their neighbours' counts and shares take in part of that weight.", "The d shell of Th is wide enough to take in part of the neighbours' states, so its weight in the filled states and at the Fermi level can be too high.", "The f shell of Th is empty in the free atom, so its count is mixed in from other states, and its weight in the filled states and at the Fermi level depends much on the projection.", "These states are calculated without spin–orbit coupling, which would split Se 4p, Th 5f and Th 6d.", "The remaining notes are on the crystal's structure and ground state.", "A real form can lie above another if it is made at high pressure or temperature. DFT can also misrank two forms, as r²SCAN puts rutile above anatase, and hcp Co above bcc."], "structure": {"origin_choice": 2, "cell": {"a": 4.094, "c": 8.398}, "sites": [["Th", "2c", 0.25, 0.25, 0.2504], ["P", "2a", 0.75, 0.25, 0], ["Se", "2c", 0.25, 0.25, 0.6311]], "relaxed_in": "r²SCAN", "starting_structure": "a calculated one from the Materials Project"}, "values": {"filled_shells": {"Th 6d": {"electrons_per_atom": 2.5, "centre_eV": null, "lower_mark_eV": null, "upper_mark_eV": -1.9}, "Th 5f": {"electrons_per_atom": 0.6, "centre_eV": -2.65, "lower_mark_eV": -5.3, "upper_mark_eV": -0.5}, "P 3p": {"electrons_per_atom": 3.4, "centre_eV": -3.22, "lower_mark_eV": -5.8, "upper_mark_eV": -1.2}, "Se 4p": {"electrons_per_atom": 4.5, "centre_eV": -3.92, "lower_mark_eV": -5.4, "upper_mark_eV": -2.5}}, "states_at_the_fermi_level_per_eV_per_atom": 0.2, "mean_states_per_eV_per_atom_in_ranges_from_the_fermi_level": {"−1.5 to 0 eV": 0.2, "−0.3 to 0 eV": 0.21, "0 to 0.3 eV": 0.26, "0 to 1.5 eV": 0.69}, "shares_at_the_fermi_level_percent": {"P 3p": 37, "Th 5f": 26, "Th 6d": 25, "Se 4p": 4, "the rest": 7}, "states_at_the_fermi_level_per_eV_per_atom_of_its_element": {"Th 6d": 0.15, "Th 5f": 0.16, "P 3p": 0.22, "Se 4p": 0.025}}, "ground_state": {"method": "r²SCAN", "program": "our DFT code", "energy_above_hull_meV_per_atom": 53, "magnetic_order": "none"}, "notes_on_the_results": {"notes": ["Part of Th 6d lies far down, among the s bands, which pull its lower mark down to −11.7 eV, and can pull its centre too, which comes out at −4.68 eV, so neither is given as a value.", "Within 1.5 eV of the Fermi level the density of states, per eV and atom and averaged over about 0.1 eV, is highest (2.23) at the upper end of that range. Within 1.5 eV of the Fermi level it is lowest (0.16) at −0.75 eV.", "The remaining notes are on the crystal's structure and ground state.", "The crystal lies 53 meV per atom above another structure of this formula, one from our own calculations in space group P2_1/c."]}, "run_times": {"this_property": ["Our DFT code, r²SCAN single point with density of states (6 atoms, 405 k-points, 2,048-point k-mesh for the density of states): 31 s on 4 vCPUs (AMD EPYC)."]}}